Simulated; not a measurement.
{"formula": "Ba4Sr3", "space_group": "P6/mmm", "property": "magnetic ground state among collinear orders", "method": {"name": "r²SCAN", "program": "dft", "known_error": "On metals with no moment on V to Ni or in an f shell in our tests, it told rightly whether a magnet has a net moment or is an antiferromagnet in 4 of 7, gave moments to 7 of 18 that have no magnetic order, and made weak magnets' moments several times too large. Its competing phases and elements may have used any of our builds. Put on one zero, their energies agreed within 0.13 meV per atom in nine of ten, but about one magnetic run in fifty ended in another state."}, "notes": ["The moments are spins alone, and a site's is that within a sphere whose radius is about 0.4 of its atom's shortest bond.", "A label such as Ba1 counts that element's sites, in the structure's order."], "caution": "Some of these results are doubtful; see the notes after them.", "values": {"magnetic_order": "ferromagnetic", "kind_of_order_is_decided_in_this_method": true, "net_moment_μB_per_formula_unit": 0.84, "magnetisation_T": 0.021, "site_moments_μB": {"Ba1": [0.12, 0.02], "Ba2": 0.13, "Sr": -0.04}, "spin_polarisation_at_fermi_level_percent": -22, "list_of_orders": [{"order": "parallel spins", "energy_meV_per_magnetic_atom": -54}, {"order": "another order (0.2 μB on Ba)", "energy_meV_per_magnetic_atom": -4.6}, {"order": "spins opposed in all of the Ba1–Sr pairs at 4.64 Å (0.2 μB on Ba and 0.2 μB on Sr)", "energy_meV_per_magnetic_atom": 0}, {"order": "no moments", "energy_meV_per_magnetic_atom": 58}]}, "structure": {"cell": {"a": 8.117, "c": 8.057}, "sites": [["Ba", "2c", "1/3", "2/3", 0], ["Ba", "2e", 0, 0, 0.2443], ["Sr", "3g", 0.5, 0, 0.5]], "relaxed_in": "r²SCAN", "starting_structure": "a calculated one from the Alexandria database"}, "ground_state": {"method": "r²SCAN", "program": "dft", "energy_above_hull_meV_per_atom": 32}, "notes_on_the_results": {"notes": ["By their coarse meshes of k-points, the list's energies can be several meV off.", "The polarisation is averaged over about 0.1 eV, and is negative since it favours the minority spin.", "DFT often gives a metal weak moments that the real one lacks, so this one's may not be real.", "This is the lowest state found from eight collinear starts. The list's distances and energies, per magnetic atom, are from rougher runs with fewer k-points, on the structure relaxed from parallel spins. With the two compared states relaxed and with the full k-points, the best other state lies 43 meV per magnetic atom higher. The atoms that count as magnetic here are 3/4 of the Ba."]}}